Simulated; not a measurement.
{"formula": "Sr2YTaO6", "space_group": "Fm-3m", "property": "Bader charges", "method": {"name": "r²SCAN, with Bader's analysis of the density", "program": "our DFT code", "known_error": "In our tests on over 100 crystals, our DFT code's and VASP's mean charges of an element differed by 0.01 e in the median, and by about 0.3 e at most, in perchlorates, where our DFT code's match a calculation with all the electrons."}, "notes": ["A Bader charge is not an oxidation state: in a salt it's usually smaller, and in an alloy it also counts how the atoms share the space.", "Our own script averages the atoms' charges, and gives any maximum of the density on a bond between two like atoms of a non-metal or metalloid to those atoms.", "The values leave out spin–orbit coupling.", "The remaining notes are on the crystal's structure and ground state.", "In a wide-gap oxide of Ti, V, Nb, Ta, Mo or W, the gap in r²SCAN is typically 0 to 15% below the measured edge of absorption, by our tests."], "values": {"mean_charges_e": {"Sr": 1.66, "Y": 2.2, "Ta": 3.02, "O": -1.42}, "mean_basin_volumes_Å3": {"Sr": 17.9, "Y": 11.4, "Ta": 8.7, "O": 14.9}}, "structure": {"cell": {"a": 8.344}, "sites": [["Sr", "8c", 0.25, 0.25, 0.25], ["Y", "4a", 0, 0, 0], ["Ta", "4b", 0.5, 0.5, 0.5], ["O", "24e", 0.2631, 0, 0]], "relaxed_in": "r²SCAN", "starting_structure": "a guess, made by putting other elements into another crystal's structure, and relaxing or resizing it with learned potentials"}, "ground_state": {"method": "r²SCAN", "program": "our DFT code", "energy_above_hull_meV_per_atom": 67, "magnetic_order": "none"}, "notes_on_the_results": {"notes": ["The remaining notes are on the crystal's structure and ground state.", "The crystal lies 67 meV per atom above another structure of this formula, a measured one (COD 2100266) in space group P2_1/c."]}, "run_times": {"this_property": ["Our DFT code, r²SCAN single point with Bader charges (10 atoms, 7×7×7 k-mesh): 12 s on 4 vCPUs (Intel Xeon)."]}}